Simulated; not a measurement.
{"formula": "Na2CuF6", "space_group": "P2_1/c", "property": "magnetic ordering temperature, exchange couplings and magnons", "method": {"name": "r²SCAN fit to collinear orders' energies, with a classical Monte Carlo", "program": "The DFT code and UppASD 6.0.2", "known_error": "Our tests had too few crystals with such spins to give its error."}, "notes": ["These values belong to the calculated collinear order, which may well not be the real one, and another order would have others.", "The couplings are from the energies of collinear orders, with the relaxed crystal held. 18 runs were made, in cells of up to 36 atoms. The k-meshes have 45 to 90 points.", "The Curie–Weiss temperature is much rougher than an ordering temperature, and can have the wrong sign where couplings compete.", "With the same couplings, quantum spins S would have mean-field and Curie–Weiss temperatures (S + 1)/S times as large as these classical ones.", "The remaining notes are on the crystal's structure and ground state.", "r²SCAN can choose the wrong magnetic order, or give one to a crystal that really has none."], "caution": "Some of these results are doubtful; see the notes after them.", "values": {"neel_temperature_K": null}, "structure": {"cell": {"a": 5.473, "b": 5.721, "c": 8.551, "beta": 121.49}, "sites": [["Na", "4e", 0.307, 0.0834, 0.7643], ["Cu", "2a", 0, 0, 0], ["F", "4e", 0.0939, 0.0477, 0.2282], ["F", "4e", 0.2109, 0.7363, 0.0667], ["F", "4e", 0.3302, 0.1711, 0.0485]], "relaxed_in": "r²SCAN", "starting_structure": "a calculated one from the Alexandria database"}, "ground_state": {"method": "r²SCAN", "program": "dft", "energy_above_hull_meV_per_atom": 11, "magnetic_order": "antiferromagnetic", "kind_of_order_is_decided_in_this_method": false}, "notes_on_the_results": {"notes": ["This fit gave KCuF₃ five times its measured temperature, so with spins on Cu none of the figures below is given as a value.", "They are fitted to E = −Σ J e·e over pairs of unit vectors, so a positive J favours parallel spins. There are 7 couplings, out to 8.6 Å, which take in those of longer bonds. Of the couplings, 1 is too small to tell from none, and taken as none. The fit has no separate term for one bond within that reach, at 7.92 Å, so its coupling is either missing or taken in by others. The fit misses the energies by 0.00 meV per spin, where those energies span 0.58 meV per spin. The spins are Cu 1.0 μB, by the orders' net moments.", "The chief couplings in meV, each with the first atom's number of such neighbours and how their spins lie: Cu–Cu −0.13 (4 at 5.14 Å, opposed), −0.02 (2 at 5.47 Å, parallel), 0.00 (4 at 5.65 Å, opposed), −0.11 (2 at 5.72 Å, parallel), −0.01 (2 at 7.36 Å, parallel), 0.00 (2 at 7.92 Å, parallel).", "All of one atom's couplings add up to: Cu +0.27 meV. In such a sum each counts as positive where it favours this order. In the model, parallel spins lie 0.54 meV per spin above this order, with the structure held.", "Cooled in UppASD, the model ends in a spiral or canted state, 0.08 meV per spin below this order. That gain is 36.5% of the cooled state's energy. In that state the Cu–Cu pairs at 5.14 Å that are opposed in this order have a mean cosine of −0.59, and the Cu–Cu pairs at 5.72 Å that are parallel in this order have a mean cosine of −0.31.", "In a classical Monte Carlo (UppASD) the cooled state orders at 0.81 K, against 1.6 K in mean field. That state isn't the collinear order that was calculated. The Curie–Weiss temperature is −3.1 K for these classical spins.", "The remaining notes are on the crystal's structure and ground state.", "Learned potentials relaxed some other structures of this formula and put them higher, and DFT didn't calculate them, so one may still be lower.", "The magnetic order is undecided, since the lowest states are too close to rank with confidence.", "The gap depends on the order: in r²SCAN and on the same k-points, another state, with a net moment of 1.0 μB per formula unit, has a gap that is 0.09 eV narrower.", "Without a U, the gap in r²SCAN of a compound with moments on an open d shell can be several times too narrow."]}, "run_times": {"this_property": ["r²SCAN single point, 18 runs (spin-polarised): from 9 s (18 atoms, 90 k-points) to 35 s (36 atoms, 48 k-points) on 16 vCPUs (Intel Xeon), summing to 6.2 min.", "UppASD, classical Heisenberg Monte Carlo temperature scan with the model's ground state (2 spins and 16 couplings per cell, supercells of some thousands of spins): 26 s on 16 vCPUs (AMD EPYC).", "Together these used 1.8 vCPU-hours."]}}